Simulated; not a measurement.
{"formula": "BaMnO2", "space_group": "Pnma", "property": "electric field gradients and quadrupole couplings", "method": {"name": "r²SCAN+U (U = 1.7 eV on Mn)", "program": "dft", "known_error": "In our tests on 74 crystals, none a known magnet or with a U, 83 quadrupole couplings lay typically 10% from the measured ones, but small ones can be far off, and in four salts with nearly degenerate d orbitals Fe's Mössbauer splittings were mostly 1.6 to 3 times too large."}, "notes": ["The gradients are for atoms at rest. Vzz is the tensor's principal value of largest size. A coupling is the size of eQVzz/h, for the isotope's tabulated quadrupole moment Q (Stone, IAEA, INDC(NDS)-0833, 2021). A site's number counts its element's sites in the structure's order.", "The gradients are those of the magnetic state, whose order, uneven filling of the orbitals or slight distortion can give a site a gradient or an asymmetry that the structure's symmetry forbids. Where it makes a site's atoms differ, the largest is given. An NQR line leaves out the hyperfine field of that order, which would split it.", "The remaining notes are on the crystal's structure and ground state.", "A real form can lie above another if it is made at high pressure or temperature. DFT can also misrank two forms, as r²SCAN puts rutile above anatase, and hcp Co above bcc.", "In our tests on oxides of divalent Mn or Ni, the gap in r²SCAN with a U was mostly too narrow, by up to 1.8 eV.", "r²SCAN+U can choose the wrong magnetic order, or give one to a crystal that really has none."], "caution": "Some of these results are doubtful; see the notes after them.", "structure": {"cell": {"a": 10.316, "b": 9.456, "c": 11.258}, "sites": [["Ba", "4c", 0.0687, 0.25, 0.3776], ["Ba", "4c", 0.0823, 0.25, 0.866], ["Ba", "8d", 0.2304, 0.0185, 0.1221], ["Mn", "8d", 0.0819, 0.6066, 0.8664], ["Mn", "8d", 0.1061, 0.6114, 0.3645], ["O", "4a", 0, 0, 0], ["O", "4c", 0.0587, 0.25, 0.1451], ["O", "4c", 0.3219, 0.25, 0.7342], ["O", "4c", 0.3513, 0.25, 0.9968], ["O", "8d", 0.0341, 0.0129, 0.7189], ["O", "8d", 0.2387, 0.044, 0.3862]], "relaxed_in": "r²SCAN+U (U = 1.7 eV on Mn)", "starting_structure": "a calculated one from the Materials Project"}, "values": {"sites": {"Ba1": {"Vzz_1e21_V_per_m2": 12.9, "asymmetry": 0.18, "isotope": "137Ba", "quadrupole_coupling_size_MHz": 73.6, "highest_NQR_line_MHz": 37.0}, "Ba2": {"Vzz_1e21_V_per_m2": -3.93, "asymmetry": 0.7, "isotope": "137Ba", "quadrupole_coupling_size_MHz": 22.4, "highest_NQR_line_MHz": 12.1}, "Ba3": {"Vzz_1e21_V_per_m2": -13.5, "asymmetry": 0.56, "isotope": "137Ba", "quadrupole_coupling_size_MHz": 77.1, "highest_NQR_line_MHz": 40.5}, "Mn1": {"Vzz_1e21_V_per_m2": -5.67, "asymmetry": 0.59, "Vzz_axis": "towards a neighbouring O", "isotope": "55Mn", "quadrupole_coupling_size_MHz": 45.3, "highest_NQR_line_MHz": 12.8}, "Mn2": {"Vzz_1e21_V_per_m2": -6.44, "asymmetry": 0.86, "Vzz_axis": "at 13° to its shortest bond (to O)", "isotope": "55Mn", "quadrupole_coupling_size_MHz": 51.4, "highest_NQR_line_MHz": 13.9}, "O1": {"Vzz_1e21_V_per_m2": -3.54, "asymmetry": 0.91, "isotope": "17O", "quadrupole_coupling_size_MHz": 2.19, "highest_NQR_line_MHz": 0.588}, "O2": {"Vzz_1e21_V_per_m2": -3.9, "asymmetry": 0.81, "isotope": "17O", "quadrupole_coupling_size_MHz": 2.41, "highest_NQR_line_MHz": 0.659}, "O3": {"Vzz_1e21_V_per_m2": -2.29, "asymmetry": 0.73, "isotope": "17O", "quadrupole_coupling_size_MHz": 1.41, "highest_NQR_line_MHz": 0.391}, "O4": {"Vzz_1e21_V_per_m2": -3.83, "asymmetry": 0.09, "isotope": "17O", "quadrupole_coupling_size_MHz": 2.37, "highest_NQR_line_MHz": 0.71}, "O5": {"Vzz_1e21_V_per_m2": 4.21, "asymmetry": 0.19, "isotope": "17O", "quadrupole_coupling_size_MHz": 2.61, "highest_NQR_line_MHz": 0.777}, "O6": {"Vzz_1e21_V_per_m2": 4.42, "asymmetry": 0.42, "isotope": "17O", "quadrupole_coupling_size_MHz": 2.74, "highest_NQR_line_MHz": 0.795}}}, "ground_state": {"method": "r²SCAN+U", "program": "dft", "energy_above_hull_meV_per_atom": 8, "magnetic_order": "antiferromagnetic"}, "notes_on_the_results": {"notes": ["By Löwdin's projections, Mn1's d orbitals hold 5.27 electrons, and dxy + dx²−y² − (dxz + dyz)/2 − dz² is +0.02, with z along the axis of Vzz; Mn2's d orbitals hold 5.29 electrons, and dxy + dx²−y² − (dxz + dyz)/2 − dz² is −0.01, with z along the axis of Vzz. These counts move charge from anions to cations, so they compare only between sites with like neighbours, and to about 0.03 electron. A positive imbalance makes Vzz more positive, but uneven p orbitals, which aren't counted, often outweigh it.", "Where the asymmetry is near 1, Vzz's sign and axis say little.", "The remaining notes are on the crystal's structure and ground state.", "The crystal lies 8 meV per atom above another structure of this formula, one built by analogy with a form of BaCoO₂, in space group P3_121."]}, "run_times": {"this_property": ["r²SCAN+U single point with electric field gradients (64 atoms, 36 k-points, spin-polarised): 7.1 min on 16 vCPUs (Intel Xeon).", "r²SCAN+U single point (64 atoms, 36 k-points, spin-polarised): 9.3 min on 16 vCPUs (Intel Xeon).", "Together these used 4.4 vCPU-hours."]}}